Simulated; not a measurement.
{"formula": "K2MnS3", "space_group": "Cmcm", "property": "band gap", "method": {"name": "HSE06, without phonons or spin–orbit coupling", "program": "dft", "known_error": "In our tests HSE06 left no gap in two magnets that are measured to have one of about 1 eV or more."}, "notes": ["The calculation keeps the crystal's symmetry, so it could miss a gap that needs orbitals or charges to order, or atoms to pair.", "The remaining notes are on the crystal's structure and ground state.", "r²SCAN+rVV10 can give a metal moments that are too large, or that the real one lacks, and can choose the wrong order."], "caution": "The crystal's structure or ground state is in some doubt; see the notes after the results.", "values": {"band_gap_eV": 0.0}, "structure": {"cell": {"a": 11.463, "b": 8.345, "c": 6.186}, "sites": [["K", "8g", 0.1519, 0.162, 0.25], ["Mn", "4c", 0, 0.5742, 0.25], ["S", "4c", 0, 0.8391, 0.25], ["S", "8e", 0.363, 0, 0]], "relaxed_in": "r²SCAN+rVV10", "starting_structure": "a calculated one from the Alexandria database"}, "ground_state": {"method": "r²SCAN+rVV10", "program": "dft", "energy_above_hull_meV_per_atom": 53, "band_gap_eV": 0.0, "magnetic_order": "antiferromagnetic", "kind_of_order_is_decided_in_this_method": false}, "notes_on_the_results": {"notes": ["The bands touch, cross or nearly do, so any gap is under 0.05 eV.", "The band edges aren't followed once the gap has closed, so how far the bands overlap or have crossed is unknown.", "The remaining notes are on the crystal's structure and ground state.", "The crystal's relaxation began in space group C2/c with 12 atoms in the primitive cell, and ended within 0.03 Å of the higher symmetry of space group Cmcm.", "The magnetic order is undecided, since the lowest states are too close to rank with confidence.", "The ground state's bands, in r²SCAN+rVV10, touch or overlap only slightly, and that functional can close a real gap."]}, "run_times": {"this_property": ["HSE06 single point with band energies, 2 runs (24 atoms, 30 k-points, bands at 11 k-points, spin-polarised): 62 to 78 s each on 32 vCPUs (Intel Xeon).", "PBEsol+U single point, 2 runs (24 atoms, 4 k-points, spin-polarised): 13 to 21 s each on 4 vCPUs (Intel Xeon).", "PBEsol+U search for the lowest filling of the orbitals (24 atoms, 4 k-points, spin-polarised, light settings): 34 s on 4 vCPUs (Intel Xeon).", "Together these used 79 vCPU-minutes."]}}